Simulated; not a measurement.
{"material": "amorphous Zr₀.₆Ge₀.₄O₂ on 4H-SiC", "family": "amorphous insulators on GaN and silicon carbide", "design": {"channel": "4H-SiC", "host": "Zr", "guest": "Ge", "share": 0.4, "nitrogen": 0}, "what": "one periodic stack of amorphous Zr₀.₆Ge₀.₄O₂ and 4H-SiC(0001), with two interfaces", "formula": "Zr20C120Ge13H24O78Si120", "method": "Quenched from the melt with the learned potential PET-MAD, and partly relaxed in r²SCAN with the channel's inner planes held. The barriers use this stack's line-up, HSE06 edges for the channel, and dielectric-dependent PBE0 edges for the vibrating glass. The channel is two mirrored halves, whose backs are capped with hydrogen and face each other across a gap.", "check_against_measurements": {"summary": "Barriers for holes were compared with 18 photoemission values from three groups, mostly of simple oxides on GaN. A change of insulator within one group's values was 0.63 eV off, against 1.03 eV for predicting no change, but among the metal oxides alone it was hardly better than predicting no change. Barriers for electrons failed the same check (1.6 eV off, no better than no change), and oxynitrides, the interface's own dipole and the other properties are unchecked.", "properties": {"barrier for holes": {"bar": "missed, with an error in a change of 0.63 eV, where 0.5 was allowed and predicting no change gives 1.03", "least_change_taken_as_resolved": "0.65 eV"}}, "failed": {"barrier for electrons": "an error in a change of 1.63 eV, against a bar of 0.50 and 1.60 for predicting no change"}}, "known_limit": "Against 12 measured cases on GaN and SiC, ten of this method's conduction edges were within about 0.8 eV, as often high as low. MgO's was about 3 eV too low, and that of an oxide of Al and Ti 1.5 eV too high. So a change in the barrier for electrons between insulators was no better than predicting none.", "caveats": ["By our own rule, a cell is partly crystallised if its cations' strongest Bragg peak is over half a perfect crystal's. Glassy ones have 0.15 to 0.4 of it, and some lie between.", "The hybrid's gaps of these glasses can miss those of real films by about 2 eV either way. Silica's is 9.9 eV against a measured 8.9 (Afanas'ev and Stesmans, 2000), and MgO's barriers on GaN are 2.3 eV for holes and 0.1 for electrons, against a measured 1.2 and 2.8 (Supardan and colleagues, 2019)."], "quench_ps": 13.8, "partly_crystallised": false, "strongest_bragg_peak_of_the_cations": 0.229, "barriers_ev": {"electrons": 0.878, "holes": 2.107}, "r2scan_gap_at_one_k_point_ev": 2.403, "largest_force_left_ev_angstrom": 0.147, "structure_from_learned_potential": {"lattice_angstrom": [[9.228, 5.328, 0.0], [-9.228, 5.328, 0.0], [0.0, 0.0, 45.526]], "sites_fractional": [["Si", 0.9961, 0.4977, 0.6003], ["Si", 0.1651, 0.8331, 0.6017], ["Si", 0.9985, 0.0024, 0.6035], ["Si", 0.1625, 0.3338, 0.6004], ["Si", 0.3284, 0.6637, 0.6016], ["Si", 0.3324, 0.1678, 0.6012], ["Si", 0.4935, 0.5074, 0.6047], ["Si", 0.6666, 0.838, 0.6023], ["Si", 0.4976, 0.0013, 0.6016], ["Si", 0.6639, 0.3343, 0.6016], ["Si", 0.8301, 0.6655, 0.6025], ["Si", 0.8346, 0.1695, 0.6013], ["C", 0.1634, 0.6658, 0.5876], ["C", 0.332, 0.0016, 0.5877], ["C", 0.1659, 0.167, 0.5885], ["C", 0.3296, 0.4998, 0.5875], ["C", 0.4964, 0.8335, 0.5888], ["C", 0.4982, 0.3383, 0.5895], ["C", 0.6636, 0.6682, 0.5893], ["C", 0.834, 0.0028, 0.588], ["C", 0.6656, 0.1678, 0.5883], ["C", 0.8297, 0.4988, 0.5877], ["C", 0.9978, 0.8348, 0.5892], ["C", 0.9978, 0.3335, 0.5866], ["Si", 0.1662, 0.6664, 0.5465], ["Si", 0.3331, 0.0002, 0.5465], ["Si", 0.1664, 0.1663, 0.5467], ["Si", 0.3331, 0.5001, 0.5465], ["Si", 0.4993, 0.8333, 0.547], ["Si", 0.4998, 0.3349, 0.5472], ["Si", 0.6658, 0.6667, 0.5474], ["Si", 0.8337, 0.0003, 0.5468], ["Si", 0.6666, 0.1669, 0.5467], ["Si", 0.8324, 0.4996, 0.5465], ["Si", 0.9993, 0.8338, 0.5473], ["Si", 0.9996, 0.3333, 0.5459], ["C", 0.1667, 0.5, 0.5329], ["C", 0.3333, 0.8333, 0.5329], ["C", 0.1667, 1.0, 0.5329], ["C", 0.3333, 0.3333, 0.5329], ["C", 0.5, 0.6667, 0.5329], ["C", 0.5, 0.1667, 0.5329], ["C", 0.6667, 0.5, 0.5329], ["C", 0.8333, 0.8333, 0.5329], ["C", 0.6667, 1.0, 0.5329], ["C", 0.8333, 0.3333, 0.5329], ["C", 0.0, 0.6667, 0.5329], ["C", 0.0, 0.1667, 0.5329], ["Si", 0.1667, 0.5, 0.4913], ["Si", 0.3333, 0.8333, 0.4913], ["Si", 0.1667, 1.0, 0.4913], ["Si", 0.3333, 0.3333, 0.4913], ["Si", 0.5, 0.6667, 0.4913], ["Si", 0.5, 0.1667, 0.4913], ["Si", 0.6667, 0.5, 0.4913], ["Si", 0.8333, 0.8333, 0.4913], ["Si", 0.6667, 1.0, 0.4913], ["Si", 0.8333, 0.3333, 0.4913], ["Si", 0.0, 0.6667, 0.4913], ["Si", 0.0, 0.1667, 0.4913], ["C", 0.1667, 0.6667, 0.4775], ["C", 0.3333, 0.0, 0.4775], ["C", 0.1667, 0.1667, 0.4775], ["C", 0.3333, 0.5, 0.4775], ["C", 0.5, 0.8333, 0.4775], ["C", 0.5, 0.3333, 0.4775], ["C", 0.6667, 0.6667, 0.4775], ["C", 0.8333, 0.0, 0.4775], ["C", 0.6667, 0.1667, 0.4775], ["C", 0.8333, 0.5, 0.4775], ["C", 0.0, 0.8333, 0.4775], ["C", 0.0, 0.3333, 0.4775], ["Si", 0.1667, 0.6667, 0.436], ["Si", 0.3333, 0.0, 0.436], ["Si", 0.1667, 0.1667, 0.436], ["Si", 0.3333, 0.5, 0.436], ["Si", 0.5, 0.8333, 0.436], ["Si", 0.5, 0.3333, 0.436], ["Si", 0.6667, 0.6667, 0.436], ["Si", 0.8333, 0.0, 0.436], ["Si", 0.6667, 0.1667, 0.436], ["Si", 0.8333, 0.5, 0.436], ["Si", 0.0, 0.8333, 0.436], ["Si", 0.0, 0.3333, 0.436], ["C", 1.0, 0.5, 0.4223], ["C", 0.1667, 0.8333, 0.4223], ["C", 0.0, 0.0, 0.4223], ["C", 0.1667, 0.3333, 0.4223], ["C", 0.3333, 0.6667, 0.4223], ["C", 0.3333, 0.1667, 0.4223], ["C", 0.5, 0.5, 0.4223], ["C", 0.6667, 0.8333, 0.4223], ["C", 0.5, 1.0, 0.4223], ["C", 0.6667, 0.3333, 0.4223], ["C", 0.8333, 0.6667, 0.4223], ["C", 0.8333, 0.1667, 0.4223], ["Si", 1.0, 0.5, 0.3807], ["Si", 0.1667, 0.8333, 0.3807], ["Si", 0.0, 0.0, 0.3807], ["Si", 0.1667, 0.3333, 0.3807], ["Si", 0.3333, 0.6667, 0.3807], ["Si", 0.3333, 0.1667, 0.3807], ["Si", 0.5, 0.5, 0.3807], ["Si", 0.6667, 0.8333, 0.3807], ["Si", 0.5, 1.0, 0.3807], ["Si", 0.6667, 0.3333, 0.3807], ["Si", 0.8333, 0.6667, 0.3807], ["Si", 0.8333, 0.1667, 0.3807], ["C", 0.1667, 0.6667, 0.3669], ["C", 0.3333, 0.0, 0.3669], ["C", 0.1667, 0.1667, 0.3669], ["C", 0.3333, 0.5, 0.3669], ["C", 0.5, 0.8333, 0.3669], ["C", 0.5, 0.3333, 0.3669], ["C", 0.6667, 0.6667, 0.3669], ["C", 0.8333, 0.0, 0.3669], ["C", 0.6667, 0.1667, 0.3669], ["C", 0.8333, 0.5, 0.3669], ["C", 0.0, 0.8333, 0.3669], ["C", 0.0, 0.3333, 0.3669], ["H", 0.1667, 0.6667, 0.3434], ["H", 0.3333, 0.0, 0.3434], ["H", 0.1667, 0.1667, 0.3434], ["H", 0.3333, 0.5, 0.3434], ["H", 0.5, 0.8333, 0.3434], ["H", 0.5, 0.3333, 0.3434], ["H", 0.6667, 0.6667, 0.3434], ["H", 0.8333, 0.0, 0.3434], ["H", 0.6667, 0.1667, 0.3434], ["H", 0.8333, 0.5, 0.3434], ["H", 0.0, 0.8333, 0.3434], ["H", 0.0, 0.3333, 0.3434], ["Si", 0.0028, 0.5016, 0.998], ["Si", 0.1668, 0.8358, 0.0003], ["Si", 0.9995, 0.0017, 0.0009], ["Si", 0.173, 0.3379, 0.9985], ["Si", 0.3363, 0.6747, 0.0006], ["Si", 0.3328, 0.1665, 0.999], ["Si", 0.5038, 0.5044, 0.9988], ["Si", 0.6657, 0.843, 0.9982], ["Si", 0.5015, 0.0064, 0.0029], ["Si", 0.6671, 0.3378, 0.0005], ["Si", 0.8357, 0.6667, 0.9996], ["Si", 0.8391, 0.174, 0.9986], ["C", 0.1671, 0.6681, 0.0134], ["C", 0.3328, 0.0027, 0.0145], ["C", 0.1688, 0.17, 0.0134], ["C", 0.3382, 0.5062, 0.0126], ["C", 0.5011, 0.8383, 0.0146], ["C", 0.499, 0.3361, 0.0133], ["C", 0.6691, 0.6728, 0.0118], ["C", 0.8327, 0.004, 0.0131], ["C", 0.6708, 0.1728, 0.0138], ["C", 0.8359, 0.5013, 0.0136], ["C", 0.999, 0.8335, 0.014], ["C", 0.0059, 0.3379, 0.0129], ["Si", 0.1663, 0.6664, 0.055], ["Si", 0.3327, 0.0005, 0.0556], ["Si", 0.1673, 0.1676, 0.0549], ["Si", 0.3342, 0.5008, 0.0548], ["Si", 0.5002, 0.8338, 0.0557], ["Si", 0.4994, 0.3338, 0.055], ["Si", 0.6672, 0.668, 0.0545], ["Si", 0.8328, 0.0006, 0.0549], ["Si", 0.668, 0.1683, 0.0554], ["Si", 0.8341, 0.5001, 0.0551], ["Si", 0.9995, 0.8329, 0.0553], ["Si", 0.0012, 0.3342, 0.0546], ["C", 0.1667, 0.5, 0.069], ["C", 0.3333, 0.8333, 0.069], ["C", 0.1667, 1.0, 0.069], ["C", 0.3333, 0.3333, 0.069], ["C", 0.5, 0.6667, 0.069], ["C", 0.5, 0.1667, 0.069], ["C", 0.6667, 0.5, 0.069], ["C", 0.8333, 0.8333, 0.069], ["C", 0.6667, 1.0, 0.069], ["C", 0.8333, 0.3333, 0.069], ["C", 0.0, 0.6667, 0.069], ["C", 0.0, 0.1667, 0.069], ["Si", 0.1667, 0.5, 0.1106], ["Si", 0.3333, 0.8333, 0.1106], ["Si", 0.1667, 1.0, 0.1106], ["Si", 0.3333, 0.3333, 0.1106], ["Si", 0.5, 0.6667, 0.1106], ["Si", 0.5, 0.1667, 0.1106], ["Si", 0.6667, 0.5, 0.1106], ["Si", 0.8333, 0.8333, 0.1106], ["Si", 0.6667, 1.0, 0.1106], ["Si", 0.8333, 0.3333, 0.1106], ["Si", 0.0, 0.6667, 0.1106], ["Si", 0.0, 0.1667, 0.1106], ["C", 0.1667, 0.6667, 0.1245], ["C", 0.3333, 0.0, 0.1245], ["C", 0.1667, 0.1667, 0.1245], ["C", 0.3333, 0.5, 0.1245], ["C", 0.5, 0.8333, 0.1245], ["C", 0.5, 0.3333, 0.1245], ["C", 0.6667, 0.6667, 0.1245], ["C", 0.8333, 0.0, 0.1245], ["C", 0.6667, 0.1667, 0.1245], ["C", 0.8333, 0.5, 0.1245], ["C", 0.0, 0.8333, 0.1245], ["C", 0.0, 0.3333, 0.1245], ["Si", 0.1667, 0.6667, 0.1659], ["Si", 0.3333, 0.0, 0.1659], ["Si", 0.1667, 0.1667, 0.1659], ["Si", 0.3333, 0.5, 0.1659], ["Si", 0.5, 0.8333, 0.1659], ["Si", 0.5, 0.3333, 0.1659], ["Si", 0.6667, 0.6667, 0.1659], ["Si", 0.8333, 0.0, 0.1659], ["Si", 0.6667, 0.1667, 0.1659], ["Si", 0.8333, 0.5, 0.1659], ["Si", 0.0, 0.8333, 0.1659], ["Si", 0.0, 0.3333, 0.1659], ["C", 1.0, 0.5, 0.1796], ["C", 0.1667, 0.8333, 0.1796], ["C", 0.0, 0.0, 0.1796], ["C", 0.1667, 0.3333, 0.1796], ["C", 0.3333, 0.6667, 0.1796], ["C", 0.3333, 0.1667, 0.1796], ["C", 0.5, 0.5, 0.1796], ["C", 0.6667, 0.8333, 0.1796], ["C", 0.5, 1.0, 0.1796], ["C", 0.6667, 0.3333, 0.1796], ["C", 0.8333, 0.6667, 0.1796], ["C", 0.8333, 0.1667, 0.1796], ["Si", 1.0, 0.5, 0.2212], ["Si", 0.1667, 0.8333, 0.2212], ["Si", 0.0, 0.0, 0.2212], ["Si", 0.1667, 0.3333, 0.2212], ["Si", 0.3333, 0.6667, 0.2212], ["Si", 0.3333, 0.1667, 0.2212], ["Si", 0.5, 0.5, 0.2212], ["Si", 0.6667, 0.8333, 0.2212], ["Si", 0.5, 1.0, 0.2212], ["Si", 0.6667, 0.3333, 0.2212], ["Si", 0.8333, 0.6667, 0.2212], ["Si", 0.8333, 0.1667, 0.2212], ["C", 0.1667, 0.6667, 0.2351], ["C", 0.3333, 0.0, 0.2351], ["C", 0.1667, 0.1667, 0.2351], ["C", 0.3333, 0.5, 0.2351], ["C", 0.5, 0.8333, 0.2351], ["C", 0.5, 0.3333, 0.2351], ["C", 0.6667, 0.6667, 0.2351], ["C", 0.8333, 0.0, 0.2351], ["C", 0.6667, 0.1667, 0.2351], ["C", 0.8333, 0.5, 0.2351], ["C", 0.0, 0.8333, 0.2351], ["C", 0.0, 0.3333, 0.2351], ["H", 0.1667, 0.6667, 0.2586], ["H", 0.3333, 0.0, 0.2586], ["H", 0.1667, 0.1667, 0.2586], ["H", 0.3333, 0.5, 0.2586], ["H", 0.5, 0.8333, 0.2586], ["H", 0.5, 0.3333, 0.2586], ["H", 0.6667, 0.6667, 0.2586], ["H", 0.8333, 0.0, 0.2586], ["H", 0.6667, 0.1667, 0.2586], ["H", 0.8333, 0.5, 0.2586], ["H", 0.0, 0.8333, 0.2586], ["H", 0.0, 0.3333, 0.2586], ["O", 0.3191, 0.3668, 0.6841], ["Zr", 0.5155, 0.177, 0.9327], ["O", 0.0556, 0.8901, 0.9124], ["O", 0.999, 0.1912, 0.6836], ["O", 0.712, 0.2288, 0.9138], ["Zr", 0.9787, 0.3887, 0.728], ["O", 0.1842, 0.0473, 0.7004], ["O", 0.3331, 0.1553, 0.9628], ["Zr", 0.0505, 0.7124, 0.9295], ["O", 0.602, 0.4518, 0.7922], ["O", 0.9622, 0.6885, 0.7956], ["O", 0.4924, 0.9851, 0.7401], ["Zr", 0.1763, 0.1717, 0.671], ["O", 0.3174, 0.6501, 0.6375], ["Ge", 0.6477, 0.7942, 0.7638], ["O", 0.6514, 0.0079, 0.802], ["O", 0.1416, 0.4563, 0.913], ["Ge", 0.6723, 0.5253, 0.9414], ["Ge", 0.4961, 0.8626, 0.9442], ["O", 0.4901, 0.1739, 0.6921], ["O", 0.1509, 0.4878, 0.6791], ["O", 0.7794, 0.2315, 0.748], ["O", 0.9321, 0.7903, 0.7403], ["Ge", 0.6753, 0.0594, 0.7318], ["O", 0.9005, 0.1056, 0.8262], ["O", 0.3919, 0.2227, 0.7495], ["Zr", 0.648, 0.7512, 0.8884], ["O", 0.3403, 0.1761, 0.9077], ["O", 0.8148, 0.8386, 0.6914], ["O", 0.8487, 0.5464, 0.8459], ["O", 0.005, 0.5027, 0.9618], ["Zr", 0.8067, 0.9876, 0.669], ["O", 0.8748, 0.3524, 0.6868], ["Zr", 0.9351, 0.3282, 0.9285], ["O", 0.5145, 0.5097, 0.9614], ["O", 0.9514, 0.5358, 0.7458], ["Zr", 0.3176, 0.5181, 0.9319], ["O", 0.6331, 0.6602, 0.7399], ["O", 0.3232, 0.4043, 0.7862], ["O", 0.9056, 0.5134, 0.9088], ["Zr", 0.9863, 0.1704, 0.87], ["O", 0.179, 0.8297, 0.6367], ["Ge", 0.3473, 0.5293, 0.668], ["O", 0.8075, 0.9521, 0.8741], ["Zr", 0.8285, 0.2113, 0.799], ["O", 0.7556, 0.9649, 0.748], ["Zr", 0.7474, 0.6076, 0.8165], ["O", 0.3831, 0.1743, 0.8074], ["Ge", 0.7801, 0.7058, 0.717], ["O", 0.5022, 0.0112, 0.9668], ["O", 0.6761, 0.8609, 0.6372], ["O", 0.4774, 0.736, 0.9146], ["Zr", 0.2078, 0.7178, 0.6688], ["O", 0.3998, 0.6808, 0.6924], ["O", 0.3516, 0.6929, 0.9637], ["Ge", 0.4247, 0.3159, 0.7822], ["O", 0.6759, 0.6859, 0.8481], ["O", 0.498, 0.0165, 0.6379], ["Zr", 0.0552, 0.5945, 0.8244], ["O", 0.205, 0.5216, 0.7387], ["O", 0.1485, 0.3293, 0.6363], ["O", 0.6462, 0.8586, 0.9623], ["O", 0.9845, 0.48, 0.6363], ["O", 0.3408, 0.1662, 0.6385], ["Zr", 0.3493, 0.7479, 0.7326], ["Zr", 0.7619, 0.3817, 0.8798], ["O", 0.85, 0.1817, 0.6376], ["O", 0.5293, 0.8227, 0.8581], ["O", 0.6534, 0.344, 0.9642], ["O", 0.519, 0.3296, 0.859], ["O", 0.4667, 0.7432, 0.7655], ["O", 0.4743, 0.5215, 0.6399], ["O", 0.1975, 0.3524, 0.9626], ["Ge", 0.0216, 0.7149, 0.758], ["O", 0.1996, 0.7153, 0.8519], ["Ge", 0.1973, 0.4541, 0.7759], ["O", 0.0221, 0.3036, 0.7682], ["Ge", 0.4984, 0.1637, 0.6553], ["O", 0.0016, 0.0005, 0.9658], ["O", 0.1977, 0.5944, 0.7948], ["Zr", 0.3417, 0.0506, 0.7241], ["O", 0.8326, 0.6449, 0.9631], ["O", 0.207, 0.8227, 0.7512], ["O", 0.4163, 0.4784, 0.8969], ["O", 0.733, 0.7866, 0.7964], ["Ge", 0.4958, 0.1794, 0.8358], ["Ge", 0.3688, 0.3103, 0.8811], ["O", 0.8267, 0.6428, 0.6373], ["O", 0.8495, 0.1918, 0.9633], ["Zr", 0.8328, 0.5156, 0.6694], ["Zr", 0.7057, 0.9077, 0.8306], ["O", 0.6819, 0.2463, 0.8314], ["O", 0.0187, 0.1634, 0.9138], ["O", 0.6518, 0.3227, 0.639], ["O", 0.6084, 0.3907, 0.9131], ["O", 0.9092, 0.3001, 0.8784], ["O", 0.4813, 0.9755, 0.9158], ["O", 0.2225, 0.7462, 0.9106], ["O", 0.3111, 0.865, 0.6988], ["O", 0.9628, 0.3843, 0.821], ["Zr", 0.367, 0.8433, 0.8773], ["Zr", 0.1304, 0.0738, 0.9318], ["O", 0.2017, 0.2429, 0.863], ["O", 0.7239, 0.6685, 0.9157], ["O", 0.1603, 0.8322, 0.965], ["O", 0.6899, 0.041, 0.6943], ["O", 0.0048, 0.0203, 0.6395], ["Ge", 0.9984, 0.336, 0.66], ["O", 0.0177, 0.6533, 0.6865], ["O", 0.7233, 0.5394, 0.7007], ["O", 0.408, 0.0263, 0.8571]]}, "structure_after_r2scan": {"lattice_angstrom": [[9.228, 5.328, 0.0], [-9.228, 5.328, 0.0], [0.0, 0.0, 45.526]], "sites_fractional": [["Si", 0.9983, 0.4968, 0.6004], ["Si", 0.1663, 0.8324, 0.6016], ["Si", 0.0003, 0.0005, 0.6033], ["Si", 0.164, 0.3327, 0.6006], ["Si", 0.3303, 0.6622, 0.602], ["Si", 0.3339, 0.1661, 0.6011], ["Si", 0.4954, 0.5049, 0.6042], ["Si", 0.668, 0.8349, 0.6023], ["Si", 0.4988, 0.9987, 0.6013], ["Si", 0.6648, 0.3319, 0.6013], ["Si", 0.8307, 0.6626, 0.6028], ["Si", 0.8357, 0.1675, 0.6014], ["C", 0.1653, 0.665, 0.588], ["C", 0.3332, 0.0001, 0.5876], ["C", 0.1674, 0.166, 0.5887], ["C", 0.3308, 0.4985, 0.5877], ["C", 0.498, 0.8314, 0.589], ["C", 0.4994, 0.3364, 0.5894], ["C", 0.6651, 0.6661, 0.5892], ["C", 0.8348, 0.0009, 0.5882], ["C", 0.6668, 0.1659, 0.5884], ["C", 0.8313, 0.497, 0.588], ["C", 0.9982, 0.8325, 0.5893], ["C", 0.9991, 0.3323, 0.5869], ["Si", 0.1665, 0.6662, 0.5466], ["Si", 0.3331, 0.9999, 0.5464], ["Si", 0.1668, 0.1662, 0.5467], ["Si", 0.3332, 0.4999, 0.5466], ["Si", 0.4994, 0.8328, 0.547], ["Si", 0.5, 0.3346, 0.5471], ["Si", 0.6662, 0.6663, 0.5473], ["Si", 0.8339, 1.0, 0.5468], ["Si", 0.667, 0.1666, 0.5466], ["Si", 0.8326, 0.4992, 0.5465], ["Si", 0.9992, 0.8332, 0.5473], ["Si", 0.9998, 0.3331, 0.546], ["C", 0.1667, 0.5, 0.5329], ["C", 0.3333, 0.8333, 0.5329], ["C", 0.1667, 1.0, 0.5329], ["C", 0.3333, 0.3333, 0.5329], ["C", 0.5, 0.6667, 0.5329], ["C", 0.5, 0.1667, 0.5329], ["C", 0.6667, 0.5, 0.5329], ["C", 0.8333, 0.8333, 0.5329], ["C", 0.6667, 1.0, 0.5329], ["C", 0.8333, 0.3333, 0.5329], ["C", 0.0, 0.6667, 0.5329], ["C", 0.0, 0.1667, 0.5329], ["Si", 0.1667, 0.5, 0.4913], ["Si", 0.3333, 0.8333, 0.4913], ["Si", 0.1667, 1.0, 0.4913], ["Si", 0.3333, 0.3333, 0.4913], ["Si", 0.5, 0.6667, 0.4913], ["Si", 0.5, 0.1667, 0.4913], ["Si", 0.6667, 0.5, 0.4913], ["Si", 0.8333, 0.8333, 0.4913], ["Si", 0.6667, 1.0, 0.4913], ["Si", 0.8333, 0.3333, 0.4913], ["Si", 0.0, 0.6667, 0.4913], ["Si", 0.0, 0.1667, 0.4913], ["C", 0.1667, 0.6667, 0.4775], ["C", 0.3333, 0.0, 0.4775], ["C", 0.1667, 0.1667, 0.4775], ["C", 0.3333, 0.5, 0.4775], ["C", 0.5, 0.8333, 0.4775], ["C", 0.5, 0.3333, 0.4775], ["C", 0.6667, 0.6667, 0.4775], ["C", 0.8333, 0.0, 0.4775], ["C", 0.6667, 0.1667, 0.4775], ["C", 0.8333, 0.5, 0.4775], ["C", 0.0, 0.8333, 0.4775], ["C", 0.0, 0.3333, 0.4775], ["Si", 0.1667, 0.6667, 0.436], ["Si", 0.3333, 0.0, 0.436], ["Si", 0.1667, 0.1667, 0.436], ["Si", 0.3333, 0.5, 0.436], ["Si", 0.5, 0.8333, 0.436], ["Si", 0.5, 0.3333, 0.436], ["Si", 0.6667, 0.6667, 0.436], ["Si", 0.8333, 0.0, 0.436], ["Si", 0.6667, 0.1667, 0.436], ["Si", 0.8333, 0.5, 0.436], ["Si", 0.0, 0.8333, 0.436], ["Si", 0.0, 0.3333, 0.436], ["C", 1.0, 0.5, 0.4223], ["C", 0.1667, 0.8333, 0.4223], ["C", 0.0, 0.0, 0.4223], ["C", 0.1667, 0.3333, 0.4223], ["C", 0.3333, 0.6667, 0.4223], ["C", 0.3333, 0.1667, 0.4223], ["C", 0.5, 0.5, 0.4223], ["C", 0.6667, 0.8333, 0.4223], ["C", 0.5, 1.0, 0.4223], ["C", 0.6667, 0.3333, 0.4223], ["C", 0.8333, 0.6667, 0.4223], ["C", 0.8333, 0.1667, 0.4223], ["Si", 1.0, 0.5, 0.3807], ["Si", 0.1667, 0.8333, 0.3807], ["Si", 0.0, 0.0, 0.3807], ["Si", 0.1667, 0.3333, 0.3807], ["Si", 0.3333, 0.6667, 0.3807], ["Si", 0.3333, 0.1667, 0.3807], ["Si", 0.5, 0.5, 0.3807], ["Si", 0.6667, 0.8333, 0.3807], ["Si", 0.5, 1.0, 0.3807], ["Si", 0.6667, 0.3333, 0.3807], ["Si", 0.8333, 0.6667, 0.3807], ["Si", 0.8333, 0.1667, 0.3807], ["C", 0.1667, 0.6667, 0.3669], ["C", 0.3333, 0.0, 0.3669], ["C", 0.1667, 0.1667, 0.3669], ["C", 0.3333, 0.5, 0.3669], ["C", 0.5, 0.8333, 0.3669], ["C", 0.5, 0.3333, 0.3669], ["C", 0.6667, 0.6667, 0.3669], ["C", 0.8333, 0.0, 0.3669], ["C", 0.6667, 0.1667, 0.3669], ["C", 0.8333, 0.5, 0.3669], ["C", 0.0, 0.8333, 0.3669], ["C", 0.0, 0.3333, 0.3669], ["H", 0.1667, 0.6667, 0.3434], ["H", 0.3333, 0.0, 0.3434], ["H", 0.1667, 0.1667, 0.3434], ["H", 0.3333, 0.5, 0.3434], ["H", 0.5, 0.8333, 0.3434], ["H", 0.5, 0.3333, 0.3434], ["H", 0.6667, 0.6667, 0.3434], ["H", 0.8333, 0.0, 0.3434], ["H", 0.6667, 0.1667, 0.3434], ["H", 0.8333, 0.5, 0.3434], ["H", 0.0, 0.8333, 0.3434], ["H", 0.0, 0.3333, 0.3434], ["Si", 0.0011, 0.496, 0.9995], ["Si", 0.1642, 0.8321, 0.9999], ["Si", 0.9983, 0.9987, 0.0003], ["Si", 0.1731, 0.3379, 0.9993], ["Si", 0.3349, 0.67, 0.0014], ["Si", 0.3313, 0.1627, 0.9996], ["Si", 0.503, 0.5008, 0.9988], ["Si", 0.6636, 0.8381, 0.9982], ["Si", 0.5011, 0.0027, 0.003], ["Si", 0.6653, 0.333, 0.0007], ["Si", 0.8343, 0.663, 0.9994], ["Si", 0.8365, 0.1686, 0.9998], ["C", 0.1655, 0.6655, 0.0134], ["C", 0.3314, 0.9983, 0.0144], ["C", 0.1673, 0.1675, 0.0131], ["C", 0.3387, 0.5042, 0.0135], ["C", 0.5001, 0.8351, 0.0149], ["C", 0.4981, 0.3325, 0.0134], ["C", 0.6688, 0.6698, 0.0118], ["C", 0.8317, 0.9997, 0.0132], ["C", 0.6691, 0.1693, 0.0142], ["C", 0.8343, 0.4979, 0.0137], ["C", 0.998, 0.8309, 0.0138], ["C", 0.0038, 0.3335, 0.0137], ["Si", 0.1661, 0.6662, 0.0551], ["Si", 0.3323, 0.9994, 0.0555], ["Si", 0.1669, 0.1671, 0.0548], ["Si", 0.3346, 0.5006, 0.0551], ["Si", 0.5002, 0.8333, 0.0558], ["Si", 0.4991, 0.333, 0.055], ["Si", 0.6673, 0.6677, 0.0544], ["Si", 0.8326, 0.9996, 0.0548], ["Si", 0.6676, 0.1677, 0.0555], ["Si", 0.8336, 0.4994, 0.0551], ["Si", 0.9991, 0.8323, 0.0551], ["Si", 0.0008, 0.3333, 0.055], ["C", 0.1667, 0.5, 0.069], ["C", 0.3333, 0.8333, 0.069], ["C", 0.1667, 1.0, 0.069], ["C", 0.3333, 0.3333, 0.069], ["C", 0.5, 0.6667, 0.069], ["C", 0.5, 0.1667, 0.069], ["C", 0.6667, 0.5, 0.069], ["C", 0.8333, 0.8333, 0.069], ["C", 0.6667, 1.0, 0.069], ["C", 0.8333, 0.3333, 0.069], ["C", 0.0, 0.6667, 0.069], ["C", 0.0, 0.1667, 0.069], ["Si", 0.1667, 0.5, 0.1106], ["Si", 0.3333, 0.8333, 0.1106], ["Si", 0.1667, 1.0, 0.1106], ["Si", 0.3333, 0.3333, 0.1106], ["Si", 0.5, 0.6667, 0.1106], ["Si", 0.5, 0.1667, 0.1106], ["Si", 0.6667, 0.5, 0.1106], ["Si", 0.8333, 0.8333, 0.1106], ["Si", 0.6667, 1.0, 0.1106], ["Si", 0.8333, 0.3333, 0.1106], ["Si", 0.0, 0.6667, 0.1106], ["Si", 0.0, 0.1667, 0.1106], ["C", 0.1667, 0.6667, 0.1245], ["C", 0.3333, 0.0, 0.1245], ["C", 0.1667, 0.1667, 0.1245], ["C", 0.3333, 0.5, 0.1245], ["C", 0.5, 0.8333, 0.1245], ["C", 0.5, 0.3333, 0.1245], ["C", 0.6667, 0.6667, 0.1245], ["C", 0.8333, 0.0, 0.1245], ["C", 0.6667, 0.1667, 0.1245], ["C", 0.8333, 0.5, 0.1245], ["C", 0.0, 0.8333, 0.1245], ["C", 0.0, 0.3333, 0.1245], ["Si", 0.1667, 0.6667, 0.1659], ["Si", 0.3333, 0.0, 0.1659], ["Si", 0.1667, 0.1667, 0.1659], ["Si", 0.3333, 0.5, 0.1659], ["Si", 0.5, 0.8333, 0.1659], ["Si", 0.5, 0.3333, 0.1659], ["Si", 0.6667, 0.6667, 0.1659], ["Si", 0.8333, 0.0, 0.1659], ["Si", 0.6667, 0.1667, 0.1659], ["Si", 0.8333, 0.5, 0.1659], ["Si", 0.0, 0.8333, 0.1659], ["Si", 0.0, 0.3333, 0.1659], ["C", 1.0, 0.5, 0.1796], ["C", 0.1667, 0.8333, 0.1796], ["C", 0.0, 0.0, 0.1796], ["C", 0.1667, 0.3333, 0.1796], ["C", 0.3333, 0.6667, 0.1796], ["C", 0.3333, 0.1667, 0.1796], ["C", 0.5, 0.5, 0.1796], ["C", 0.6667, 0.8333, 0.1796], ["C", 0.5, 1.0, 0.1796], ["C", 0.6667, 0.3333, 0.1796], ["C", 0.8333, 0.6667, 0.1796], ["C", 0.8333, 0.1667, 0.1796], ["Si", 1.0, 0.5, 0.2212], ["Si", 0.1667, 0.8333, 0.2212], ["Si", 0.0, 0.0, 0.2212], ["Si", 0.1667, 0.3333, 0.2212], ["Si", 0.3333, 0.6667, 0.2212], ["Si", 0.3333, 0.1667, 0.2212], ["Si", 0.5, 0.5, 0.2212], ["Si", 0.6667, 0.8333, 0.2212], ["Si", 0.5, 1.0, 0.2212], ["Si", 0.6667, 0.3333, 0.2212], ["Si", 0.8333, 0.6667, 0.2212], ["Si", 0.8333, 0.1667, 0.2212], ["C", 0.1667, 0.6667, 0.2351], ["C", 0.3333, 0.0, 0.2351], ["C", 0.1667, 0.1667, 0.2351], ["C", 0.3333, 0.5, 0.2351], ["C", 0.5, 0.8333, 0.2351], ["C", 0.5, 0.3333, 0.2351], ["C", 0.6667, 0.6667, 0.2351], ["C", 0.8333, 0.0, 0.2351], ["C", 0.6667, 0.1667, 0.2351], ["C", 0.8333, 0.5, 0.2351], ["C", 0.0, 0.8333, 0.2351], ["C", 0.0, 0.3333, 0.2351], ["H", 0.1667, 0.6667, 0.2586], ["H", 0.3333, 0.0, 0.2586], ["H", 0.1667, 0.1667, 0.2586], ["H", 0.3333, 0.5, 0.2586], ["H", 0.5, 0.8333, 0.2586], ["H", 0.5, 0.3333, 0.2586], ["H", 0.6667, 0.6667, 0.2586], ["H", 0.8333, 0.0, 0.2586], ["H", 0.6667, 0.1667, 0.2586], ["H", 0.8333, 0.5, 0.2586], ["H", 0.0, 0.8333, 0.2586], ["H", 0.0, 0.3333, 0.2586], ["O", 0.3227, 0.362, 0.6839], ["Zr", 0.4931, 0.1566, 0.9334], ["O", 0.0684, 0.8347, 0.9088], ["O", 0.0058, 0.1901, 0.6844], ["O", 0.6816, 0.1914, 0.915], ["Zr", 0.9987, 0.3716, 0.7257], ["O", 0.1944, 0.0452, 0.7005], ["O", 0.3308, 0.144, 0.9636], ["Zr", 0.0358, 0.6675, 0.9319], ["O", 0.6054, 0.4245, 0.7943], ["O", 0.9646, 0.6555, 0.796], ["O", 0.5027, 0.9709, 0.7382], ["Zr", 0.1821, 0.1674, 0.6711], ["O", 0.3185, 0.646, 0.6383], ["Ge", 0.6558, 0.7871, 0.7653], ["O", 0.6573, 0.9959, 0.8018], ["O", 0.0902, 0.3568, 0.9126], ["Ge", 0.6647, 0.5047, 0.9417], ["Ge", 0.4847, 0.8488, 0.945], ["O", 0.4958, 0.1622, 0.6917], ["O", 0.1547, 0.4854, 0.6807], ["O", 0.7994, 0.2202, 0.745], ["O", 0.9459, 0.7729, 0.7416], ["Ge", 0.686, 0.0492, 0.7304], ["O", 0.9012, 0.0685, 0.8282], ["O", 0.4019, 0.1956, 0.7512], ["Zr", 0.6237, 0.7177, 0.8895], ["O", 0.3176, 0.1567, 0.9078], ["O", 0.8345, 0.8409, 0.6931], ["O", 0.8282, 0.5077, 0.8457], ["O", 0.0045, 0.4908, 0.9631], ["Zr", 0.8164, 0.9771, 0.6679], ["O", 0.8793, 0.3476, 0.6861], ["Zr", 0.8975, 0.3101, 0.9298], ["O", 0.5167, 0.5016, 0.9621], ["O", 0.9715, 0.5181, 0.7439], ["Zr", 0.2719, 0.5056, 0.9297], ["O", 0.6513, 0.6604, 0.7409], ["O", 0.3339, 0.3787, 0.7874], ["O", 0.8756, 0.481, 0.9127], ["Zr", 0.9721, 0.1482, 0.8724], ["O", 0.179, 0.8316, 0.6369], ["Ge", 0.3565, 0.5273, 0.6677], ["O", 0.768, 0.924, 0.8756], ["Zr", 0.8569, 0.1592, 0.7931], ["O", 0.7673, 0.9636, 0.751], ["Zr", 0.7426, 0.5893, 0.8175], ["O", 0.3763, 0.1386, 0.8086], ["Ge", 0.7964, 0.7022, 0.7177], ["O", 0.5058, 0.0065, 0.9668], ["O", 0.6786, 0.851, 0.6375], ["O", 0.4698, 0.7287, 0.9149], ["Zr", 0.1952, 0.7086, 0.6675], ["O", 0.4237, 0.6678, 0.6941], ["O", 0.3449, 0.6855, 0.9647], ["Ge", 0.4308, 0.2854, 0.7844], ["O", 0.66, 0.6605, 0.8482], ["O", 0.4993, 0.0111, 0.6377], ["Zr", 0.0313, 0.5413, 0.8248], ["O", 0.2235, 0.509, 0.74], ["O", 0.1513, 0.3287, 0.6368], ["O", 0.6391, 0.8493, 0.9625], ["O", 0.9929, 0.482, 0.6368], ["O", 0.3438, 0.1639, 0.6386], ["Zr", 0.3618, 0.732, 0.7314], ["Zr", 0.7259, 0.3381, 0.8785], ["O", 0.8538, 0.1777, 0.6378], ["O", 0.4946, 0.7895, 0.8571], ["O", 0.6544, 0.3348, 0.964], ["O", 0.4802, 0.2989, 0.8602], ["O", 0.4736, 0.7314, 0.7663], ["O", 0.4779, 0.5171, 0.6397], ["O", 0.2006, 0.3641, 0.9642], ["Ge", 0.0316, 0.6907, 0.7587], ["O", 0.1622, 0.6496, 0.856], ["Ge", 0.2114, 0.4282, 0.7754], ["O", 0.0458, 0.2727, 0.7642], ["Ge", 0.5, 0.1577, 0.6547], ["O", 0.9989, 0.9915, 0.9652], ["O", 0.1854, 0.5369, 0.7996], ["Zr", 0.3477, 0.0337, 0.7233], ["O", 0.8316, 0.6341, 0.9628], ["O", 0.2176, 0.799, 0.7522], ["O", 0.3947, 0.4684, 0.898], ["O", 0.7332, 0.7739, 0.7982], ["Ge", 0.4487, 0.1309, 0.8426], ["Ge", 0.3415, 0.2967, 0.8826], ["O", 0.8245, 0.6369, 0.6377], ["O", 0.8426, 0.1795, 0.9644], ["Zr", 0.8272, 0.5045, 0.6692], ["Zr", 0.6839, 0.8832, 0.8331], ["O", 0.6274, 0.1765, 0.8481], ["O", 0.011, 0.0728, 0.9079], ["O", 0.6529, 0.3183, 0.639], ["O", 0.5869, 0.3659, 0.9135], ["O", 0.8792, 0.273, 0.8787], ["O", 0.4227, 0.9376, 0.918], ["O", 0.1994, 0.6488, 0.9145], ["O", 0.3082, 0.8437, 0.6985], ["O", 0.9054, 0.3311, 0.814], ["Zr", 0.3332, 0.7961, 0.8791], ["Zr", 0.1238, 0.013, 0.9314], ["O", 0.1856, 0.2425, 0.8618], ["O", 0.7139, 0.6449, 0.9151], ["O", 0.1512, 0.8269, 0.964], ["O", 0.6978, 0.0248, 0.6935], ["O", 0.0088, 0.0175, 0.6395], ["Ge", 0.0023, 0.3325, 0.6596], ["O", 0.0105, 0.652, 0.6857], ["O", 0.7255, 0.5337, 0.7012], ["O", 0.337, 0.9666, 0.8592]]}, "definitions": "The barrier for holes is the channel's valence edge less the insulator's, and that for electrons is the insulator's conduction edge less the channel's. By our own rule, the glass's valence edge passes over one filled level for every 20 anions, which in oxides usually puts it 0.2 to 0.7 eV under the highest, and with nitrogen can put it further. Its conduction edge passes over up to as many empty levels that are spread over fewer than ten atoms.", "run_times": ["r²SCAN and HSE06 on the channel's crystal (8 atoms): 8 s on 16 vCPUs (Intel Xeon).", "melt, quench and vibrations of the glass with PET-MAD, 6 runs (105 atoms): 1,960 to 2,184 s each on 4 vCPUs (AMD EPYC).", "r²SCAN relaxation of the glass in the DFT code, 6 runs (105 atoms): 187 to 581 s each on 16 vCPUs (AMD EPYC, Intel Xeon).", "levels of the glass in the DFT code, once with HSE06 and twice with dielectric-dependent PBE0, 6 runs (105 atoms): 316 to 490 s each on 16 vCPUs (AMD EPYC).", "melt and quench of the insulator on the channel with PET-MAD, 10 runs (279 atoms): 527 to 1,954 s each on 16 vCPUs (AMD EPYC, Intel Xeon).", "r²SCAN relaxation of the stack in the DFT code, 10 runs (375 atoms): 231 to 490 s each on 16 vCPUs (Intel Xeon)."]}